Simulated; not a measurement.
{"formula": "NaNpF5", "space_group": "C2/c", "property": "refractive index and optical absorption", "method": {"name": "r²SCAN by independent particles, moved to HSE06's gap, without excitons, local fields, phonons or spin–orbit coupling", "program": "dft", "known_error": "We have no test on magnets, and in our tests on 54 other crystals with direct gaps over 1.2 eV, it missed the refractive index measured below the gap by 3% on average."}, "notes": ["Spin–orbit coupling, which is left out, splits a partly filled f shell, and may change the gap and this spectrum markedly.", "The onsets share the error of HSE06's gap. We have no test on such magnets, and in our tests on four magnetic dioxides of actinides HSE06 missed the measured gap by 0.3 eV on average.", "Coordinates of k are in the reciprocal axes of the conventional cell.", "The remaining notes are on the crystal's structure and ground state.", "A partly filled 5f shell has several states in r²SCAN, and a calculation can end in one that is up to 0.1 eV per atom above the lowest, with another gap and another ranking of the magnetic orders.", "The ground state's moments on neptunium are the spins alone, without the orbital moments that spin–orbit coupling brings. The real moments on neptunium, and their order, may be quite different, or they may vanish.", "r²SCAN puts the filled 5f levels of neptunium too high and the empty ones too low, so the real gap may be much wider than r²SCAN's, as it was by 1.5 to 2 eV in our tests of three dioxides.", "r²SCAN can choose the wrong magnetic order, or give one to a crystal that really has none."], "caution": "Some of these results are doubtful; see the notes after them.", "structure": {"cell": {"a": 9.607, "b": 6.869, "c": 8.667, "beta": 117.61}, "sites": [["Na", "4e", 0, 0.4804, 0.25], ["Np", "4a", 0, 0, 0], ["F", "4e", 0, 0.1076, 0.25], ["F", "8f", 0.0406, 0.2938, 0.955], ["F", "8f", 0.244, 0.0584, 0.6399]], "relaxed_in": "r²SCAN", "starting_structure": "a calculated one from the Alexandria database"}, "values": {"refractive_index_at_long_wavelengths": 1.43, "electronic_permittivity": 2.05, "refractive_index_at_589_nm": 1.44, "refractive_index_at_589_nm_by_polarisation": {"at 3° from c": 1.42, "nearly perpendicular to the bc plane": 1.46, "along b": 1.46}, "birefringence_at_long_wavelengths": 0.041, "birefringence_at_589_nm": 0.041, "abbe_number": 66, "onset_of_direct_absorption_at_1_per_μm_eV": 4.28, "onset_above_band_gap_eV": 0.22, "onset_of_direct_absorption_at_10_per_μm_eV": 7.96, "direct_absorption_at_589_nm_per_μm": 0, "efficiency_of_an_ideal_solar_cell_0.5_μm_thick_by_direct_absorption_percent": 0.0}, "ground_state": {"method": "r²SCAN", "program": "dft", "energy_above_hull_meV_per_atom": 97, "magnetic_order": "ferromagnetic", "kind_of_order_is_decided_in_this_method": false}, "notes_on_the_results": {"notes": ["Every transition is moved up by 2.24 eV, which makes the least direct gap 4.07 eV, as in HSE06. That is also its band gap, to within 0.02 eV.", "The transition across r²SCAN's least direct gap, at the zone-boundary point k = (1, 0, 0), is forbidden or nearly so: its Kane energy 2|p|²/m is under 0.01 eV. No transition at that point up to 3.0 eV higher has a mean Kane energy of 1 eV.", "Some polarisation reaches 1 per μm at 4.25 eV, but from 4.92 to 7.60 eV none does, and only at 7.73 eV do they all. The first polarisation lies along c and the last at 52° from c, 53° apart. In between, the strongest absorption falls back to 0.00 per μm, at 5.15 eV.", "Up to 11 eV, the mean ε₂, smoothed by 0.1 eV, has peaks of 0.13 at 4.4 eV, 1.5 at 8.3 eV, 1.9 at 9.6 eV and 1.5 at 10.5 eV.", "The shift exceeds the gap that it corrects, so the strength of the absorption near the edge is uncertain. Where that absorption is strong, the index is uncertain too, even at long wavelengths. In a magnet one shift for all transitions is crude, and those within an ion's own shell, which colour many such crystals, are missing. With Np, spin–orbit coupling could lower the edge by anything from almost nothing to about 1.2 eV, and no value from this spectrum is corrected for that. If p, d or f levels of Np form a band edge, spin–orbit coupling mixes them, which can brighten a weak or forbidden transition, though not one that parity forbids, and can shrink the spread between polarisations. r²SCAN misplaces the f levels of Np, so the transitions from or to them are unreliable.", "A weaker band lies below the main absorption, and the onset at 1 per μm may be either's.", "The remaining notes are on the crystal's structure and ground state.", "The magnetic order is undecided, since the lowest states are too close to rank with confidence."]}, "run_times": {"this_property": ["HSE06 single point with band energies, 2 runs (14 atoms, 32 k-points, bands at 2 k-points, spin-polarised): 3.1 to 9.6 min each on 16 vCPUs (Intel Xeon).", "PBEsol+U single point, 2 runs (14 atoms, 15 k-points, spin-polarised): 11 to 40 s each on 4 vCPUs.", "PBEsol+U search for the lowest filling of the orbitals (14 atoms, 15 k-points, spin-polarised, light settings): 2.7 min on 4 vCPUs (Intel Xeon).", "r²SCAN single point with independent-particle optics, 2 runs (14 atoms, 192 k-points, spin-polarised): 1.8 min (1 k-point for the optics, 46 empty bands) and 6.9 min (75 empty bands, k·p interpolation between the k-points) on 16 vCPUs (Intel Xeon).", "Together these used 5.9 vCPU-hours."]}}